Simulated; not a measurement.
{"formula": "PrCrO3", "space_group": "Pnma", "property": "Bader charges", "method": {"name": "r²SCAN+U (U = 1 eV on Cr), with Bader's analysis of the density", "program": "our DFT code", "known_error": "In our tests on ten compounds of lanthanides with 4f in the core, our DFT code's charge on the lanthanide was 0.03 to 0.08 e higher than VASP's, and no other element's differed by more."}, "notes": ["A Bader charge is not an oxidation state: in a salt it's usually smaller, and in an alloy it also counts how the atoms share the space.", "Our own script averages the atoms' charges, and gives any maximum of the density on a bond between two like atoms of a non-metal or metalloid to those atoms.", "The remaining notes are on the crystal's structure and ground state.", "Pr is calculated as trivalent, with its 4f electrons held in the core, so their moment and levels are left out. Its PAW file is pslibrary's, regenerated with an added f projector that was set by agreement with VASP.", "Pr's filled 4f level can really lie above the anions' bands, and narrow the gap greatly.", "In our tests on oxides, the gap in r²SCAN with a U missed measured ones by 0.5 eV on average, and was about as often too wide as too narrow.", "r²SCAN+U can choose the wrong magnetic order, or give one to a crystal that really has none."], "structure": {"cell": {"a": 5.507, "b": 7.748, "c": 5.474}, "sites": [["Pr", "4c", 0.0376, 0.25, 0.4914], ["Cr", "4a", 0, 0, 0], ["O", "4c", 0.4855, 0.25, 0.5748], ["O", "8d", 0.2165, 0.5403, 0.7163]], "relaxed_in": "r²SCAN+U (U = 1 eV on Cr)", "starting_structure": "a calculated one from the Materials Project"}, "values": {"mean_charges_e": {"Pr": 2.21, "Cr": 1.85, "O": -1.35}, "mean_basin_volumes_Å3": {"Pr": 16.1, "Cr": 7.4, "O": 11.6}}, "ground_state": {"method": "r²SCAN+U", "program": "our DFT code", "energy_above_hull_meV_per_atom": 0, "magnetic_order_without_4f_moments": "antiferromagnetic"}, "run_times": {"this_property": ["Our DFT code, r²SCAN+U single point with Bader charges (20 atoms, 180 k-points, spin-polarised): 34 s on 16 vCPUs (AMD EPYC)."]}}